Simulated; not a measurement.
{"formula": "LiBaNpN3", "space_group": "Cmcm", "property": "band gap", "method": {"name": "HSE06, without phonons or spin–orbit coupling", "program": "dft", "known_error": "We have no test on such magnets, and in our tests on four magnetic dioxides of actinides HSE06 missed the measured gap by 0.3 eV on average."}, "notes": ["Whether the gap is direct is judged in the zone of the magnetic cell, which is twice as large as the crystal's primitive cell and folds its bands.", "Spin–orbit coupling, which is left out, splits a partly filled f shell, and may change this gap markedly.", "The remaining notes are on the crystal's structure and ground state.", "A partly filled 5f shell has several states in r²SCAN, and a calculation can end in one that is up to 0.1 eV per atom above the lowest, with another gap and another ranking of the magnetic orders.", "The ground state's moments on neptunium are the spins alone, without the orbital moments that spin–orbit coupling brings. The real moments on neptunium, and their order, may be quite different, or they may vanish.", "r²SCAN puts the filled 5f levels of neptunium too high and the empty ones too low, so the real gap may be much wider than r²SCAN's.", "r²SCAN can choose the wrong magnetic order, or give one to a crystal that really has none."], "structure": {"cell": {"a": 3.495, "b": 11.859, "c": 8.578}, "sites": [["Li", "4c", 0, 0.4628, 0.25], ["Ba", "4c", 0, 0.7316, 0.25], ["Np", "4a", 0, 0, 0], ["N", "4c", 0, 0.0446, 0.25], ["N", "8f", 0, 0.3929, 0.0423]], "relaxed_in": "r²SCAN", "starting_structure": "a calculated one from the Alexandria database"}, "values": {"band_gap_eV": 2.41, "gap_type": "direct", "least_direct_gap_eV": 2.41, "band_gap_with_spin_orbit_eV": null}, "ground_state": {"method": "r²SCAN", "program": "dft", "energy_above_hull_meV_per_atom": 0, "band_gap_eV": 1.29, "band_gap_with_spin_orbit_eV": 0.96, "magnetic_order": "antiferromagnetic"}, "notes_on_the_results": {"notes": ["HSE06 with spin–orbit coupling isn't set up here for magnets. The change that the coupling makes in r²SCAN would leave a gap of 2.08 eV, but what it does to this partly filled shell there needn't hold in HSE06."]}, "run_times": {"this_property": ["HSE06 single point with band energies, 2 runs (24 atoms, 24 k-points, bands at 4 k-points, spin-polarised): 4.0 to 12 min each on 16 vCPUs.", "PBEsol+U single point, 2 runs (24 atoms, 8 k-points, spin-polarised): 38 to 42 s each on 4 vCPUs (Intel Xeon).", "PBEsol+U search for the lowest filling of the orbitals (24 atoms, 8 k-points, spin-polarised, light settings): 40 s on 4 vCPUs (Intel Xeon).", "Together these used 4.4 vCPU-hours."]}}